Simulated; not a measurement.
{"formula": "CuSnAsS4", "space_group": "Imma", "property": "effective masses", "method": {"name": "r²SCAN without spin–orbit coupling or phonons, as the bare bands' conductivity masses, averaged over each edge's carriers at 300 K", "program": "The DFT code and BoltzTraP2 26.3.1"}, "notes": ["A carrier's mass is the harmonic mean over directions.", "The distance to the next band is the least at one k-point, among the states within 0.1 eV of the edge.", "Coordinates of k are in the reciprocal axes of the conventional cell.", "The remaining notes are on the crystal's structure and ground state.", "r²SCAN puts Cu's and Ag's filled d levels too high, so such a compound's gap is typically 0.6 to 1.1 eV too narrow, and can close."], "caution": "Some of these results are doubtful; see the notes after them.", "structure": {"cell": {"a": 7.319, "b": 7.501, "c": 10.314}, "sites": [["Cu", "4e", 0, 0.25, 0.634], ["Sn", "4a", 0, 0, 0], ["As", "4c", 0.25, 0.25, 0.25], ["S", "8h", 0, 0.0071, 0.2481], ["S", "8i", 0.2452, 0.25, 0.9989]], "relaxed_in": "r²SCAN", "starting_structure": "a calculated one from the Alexandria database"}, "values": {"electron_mass_mₑ": 0.36, "electron_masses_by_direction_mₑ": {"along a": 0.27, "along c": 0.4, "along b": 0.49}, "electron_density_of_states_mass_mₑ": 0.36, "effective_density_of_conduction_states_at_300_K_per_cm3": 5.4e+18, "conduction_bottom_at": "Γ", "distance_to_the_next_conduction_band_eV": 0.0, "hole_mass_mₑ": 0.89, "hole_masses_by_direction_mₑ": {"along a": 0.56, "along b": 0.85, "along c": 2.5}, "hole_density_of_states_mass_mₑ": 2.8, "effective_density_of_valence_states_at_300_K_per_cm3": 1.2e+20, "valence_top_at": "near k = (0.31, 0.54, 0)", "distance_to_the_next_valence_band_eV": 0.14}, "ground_state": {"method": "r²SCAN", "program": "dft", "energy_above_hull_meV_per_atom": 60, "magnetic_order": "none"}, "notes_on_the_results": {"notes": ["The gap of these bands, 0.29 eV, is well under HSE06's with spin–orbit coupling, 0.66, so a light band's mass is probably too light."], "on_the_method": {"known_error": "These bands' gap is far from HSE06's, which our tests don't cover, and a light band's mass can then be off by a factor of two or more."}}, "run_times": {"this_property": ["r²SCAN single point with band energies, 2 runs (14 atoms, 72 k-points): 10 s (bands at 1 k-point) and 19 s (bands at 38 k-points) on 4 vCPUs (AMD EPYC).", "r²SCAN single point with band energies, 5 runs (14 atoms, 72 k-points): from 14 s (bands at 258 k-points) to 26 s (bands at 320 k-points) on 16 vCPUs (AMD EPYC), summing to 99 s.", "BoltzTraP2, band interpolation and Boltzmann transport (14 atoms, 4 bands, 769 irreducible k-points): 17 s on 4 vCPUs (AMD EPYC).", "Together these used 29 vCPU-minutes."]}}